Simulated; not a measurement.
{"formula": "CrTi4N5", "space_group": "I4/mmm", "property": "magnetic ground state among collinear orders", "method": {"name": "r²SCAN", "program": "dft", "known_error": "On metals of V to Ni other than oxides and halides in our tests, it told rightly whether a magnet has a net moment or is an antiferromagnet in 82 of 96, made strong magnets' net moments 14% too large on average, and gave moments to 13 of 22 that have no magnetic order. Its competing phases and elements may have used any of our builds. Put on one zero, their energies agreed within 0.13 meV per atom in nine of ten, but about one magnetic run in fifty ended in another state."}, "notes": ["The moments are spins alone, and a site's is that within a sphere whose radius is about 0.4 of its atom's shortest bond.", "A label such as Ti2 counts that element's sites, in the structure's order.", "Moments that are too large can reverse the polarisation's sign, as they do in iron.", "In our tests r²SCAN made most magnetic metals' net moments too large, a few by over half. A weak moment can be several times too large, and even a large one may not be real."], "caution": "Some of these results are doubtful; see the notes after them.", "structure": {"cell": {"a": 2.986, "c": 21.026}, "sites": [["Cr", "2a", 0, 0, 0], ["Ti", "4e", 0, 0, 0.2008], ["Ti", "4e", 0, 0, 0.4016], ["N", "2b", 0, 0, 0.5], ["N", "4e", 0, 0, 0.0986], ["N", "4e", 0, 0, 0.3009]], "relaxed_in": "r²SCAN", "starting_structure": "a calculated one, made by putting other elements into a structure from the Materials Project or the Crystallography Open Database and relaxing it with the learned potential PET-OMat"}, "values": {"magnetic_order": "ferromagnetic", "kind_of_order_is_decided_in_this_method": true, "net_moment_μB_per_formula_unit": 2.33, "magnetisation_T": 0.29, "site_moments_μB": {"Cr": 2.29, "Ti2": -0.11}, "spin_polarisation_at_fermi_level_percent": -17, "list_of_orders": [{"order": "parallel spins", "energy_meV_per_magnetic_atom": 0}, {"order": "spins opposed in all of the Cr–Cr pairs at 2.99 Å, none at 4.22 Å and half at 10.72 Å", "energy_meV_per_magnetic_atom": 4.0}, {"order": "spins opposed in none of the Cr–Cr pairs at 2.99 Å, none at 4.22 Å and all at 10.72 Å", "energy_meV_per_magnetic_atom": 28}, {"order": "spins opposed in half of the Cr–Cr pairs at 2.99 Å, all at 4.22 Å and half at 10.72 Å", "energy_meV_per_magnetic_atom": 130}]}, "ground_state": {"method": "r²SCAN", "program": "dft", "energy_above_hull_meV_per_atom": 16}, "notes_on_the_results": {"notes": ["By their coarse meshes of k-points, the list's energies can be several meV off.", "The polarisation is averaged over about 0.1 eV, and is negative since it favours the minority spin.", "The pairs that N bridges at over 140° are Cr–N–Cr at 4.22 Å (180°).", "This is the lowest state found from 15 collinear starts. The list's distances and energies, per Cr, are from rougher runs with fewer k-points, on one structure close to the final one. With the two compared states relaxed and with the full k-points, the best other state lies 6.4 meV per Cr higher."]}}